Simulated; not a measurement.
{"formula": "Ba3In4O9", "space_group": "R32", "property": "band gap", "method": {"name": "HSE06, without phonons or spin–orbit coupling, but for the values that name the coupling", "program": "dft", "known_error": "In our tests on 31 oxides and halides of Zn, Cd, Ga, In, Ge, Sn or Sb, HSE06's gap was nearly always narrower than the measured one, by 0.55 eV on average."}, "values": {"band_gap_eV": 3.08, "gap_type": "direct", "valence_top_at": "Γ", "conduction_bottom_at": "Γ", "least_direct_gap_eV": 3.08, "band_gap_with_spin_orbit_eV": 3.08}, "structure": {"cell": {"a": 5.911, "c": 24.474}, "sites": [["Ba", "3a", 0, 0, 0], ["Ba", "6c", 0, 0, 0.4196], ["In", "6c", 0, 0, 0.1593], ["In", "6c", 0, 0, 0.2822], ["O", "9d", 0.4592, 0, 0], ["O", "18f", 0.0131, 0.5404, 0.4434]], "relaxed_in": "r²SCAN", "starting_structure": "a calculated one, made by putting other elements into a structure from the Materials Project or the Crystallography Open Database and relaxing it with the learned potential PET-OMat"}, "ground_state": {"method": "r²SCAN", "program": "dft", "energy_above_hull_meV_per_atom": 18, "band_gap_eV": 2.26, "magnetic_order": "none"}, "notes_on_the_results": {"notes": ["Spin–orbit coupling doesn't change the gap in r²SCAN on this structure, and so is taken not to change HSE06's."]}, "run_times": {"this_property": ["HSE06 single point with band energies (16 atoms, 49 k-points, bands at 2 k-points): 56 s on 16 vCPUs (AMD EPYC).", "r²SCAN+SOC single point with band energies (16 atoms, 49 k-points, with a search for the band edges): 3.8 min on 16 vCPUs (Intel Xeon).", "Together these used 75 vCPU-minutes.", "Of these, the runs added for a study of the band edges with spin–orbit coupling used 61 vCPU-minutes."]}}